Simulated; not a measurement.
{"material": "amorphous In₄₈Ga₃₆Sn₁₆ oxide", "nominal_atomic_percent": {"Ga": 13.95, "In": 18.6, "O": 61.24, "Sn": 6.2}, "how_its_cells_were_made": "The learned potential PET-MAD-S 1.6 cooled 6 melts of about 98 atoms (starting temperature 3100 to 3700 K) at 69 to 81 K/ps, with its pressure corrected to DFT's, to 45% of their starting temperature, and then to 300 K in a few ps. VASP, in r²SCAN+rVV10 without spin, then relaxed each glass's atoms and volume at 0 K. Springs kept the hot anions from pairing. So fast a quench leaves more disorder than a real glass has, and the composition may really crystallise or unmix.", "cell": "Number 4 of 6. One cell's values scatter about the glass's.", "atoms_in_the_cell": {"Ga": 14, "In": 18, "O": 60, "Sn": 6}, "structure": {"method": "A learned potential's quench, last relaxed in r²SCAN+rVV10 by our DFT code.", "cubic_cell_side_angstrom": 10.786, "positions_angstrom": {"Ga": [[5.18, 3.44, 7.32], [1.51, 4.49, 5.11], [7.81, 9.66, 3.19], [10.5, 3.14, 9.86], [3.75, 10.35, 2.26], [6.46, 10.6, 0.47], [6.43, 9.1, 8.47], [6.68, 0.62, 6.38], [1.61, 9.64, 5.62], [2.07, 7.2, 3.45], [5.74, 4.19, 2.23], [10.11, 6.06, 6.1], [1.34, 0.48, 10.17], [5.49, 9.18, 5.08]], "In": [[7.83, 6.7, 0.94], [8.99, 4.4, 3.31], [9.34, 1.18, 1.52], [1.74, 5.6, 8.59], [0.59, 9.51, 2.25], [5.59, 6.01, 9.05], [5.24, 7.7, 2.16], [9.28, 6.47, 8.89], [3.96, 2.54, 10.21], [7.15, 2.31, 9.51], [8.86, 9.13, 6.46], [3.28, 8.48, 10.42], [1.84, 2.25, 7.29], [3.85, 6.77, 6.28], [9.2, 9.55, 10.03], [8.76, 3.13, 6.69], [3.88, 2.08, 4.58], [3.24, 5.41, 0.67]], "O": [[2.67, 4.15, 9.77], [2.38, 1.55, 0.46], [5.57, 7.28, 5.14], [9.22, 2.3, 3.34], [6.68, 2.29, 7.3], [2.08, 3.16, 4.01], [5.49, 3.78, 9.14], [7.33, 9.54, 4.96], [1.75, 8.97, 3.96], [2.05, 9.87, 9.21], [10.7, 10.48, 0.4], [7.14, 9.1, 10.22], [2.41, 0.48, 6.14], [1.82, 6.83, 10.51], [10.67, 5.01, 9.83], [4.73, 6.89, 0.04], [5.56, 5.18, 6.81], [0.72, 0.95, 2.99], [6.7, 7.43, 7.69], [3.64, 6.49, 8.27], [8.2, 1.34, 5.37], [10.63, 2.64, 0.85], [4.67, 9.27, 9.01], [3.45, 1.26, 2.77], [9.41, 8.52, 8.31], [7.35, 3.25, 2.05], [5.23, 10.09, 6.66], [8.78, 7.24, 5.45], [0.27, 6.67, 7.49], [5.43, 3.35, 3.86], [7.51, 5.84, 9.89], [0.54, 7.35, 2.4], [9.33, 5.41, 1.64], [7.59, 10.39, 7.67], [7.13, 0.42, 2.34], [1.49, 4.62, 1.71], [3.5, 1.4, 8.45], [10.57, 10.11, 5.71], [0.64, 1.77, 9.0], [4.33, 3.73, 1.2], [7.31, 8.33, 2.13], [8.94, 2.97, 8.84], [10.65, 2.3, 6.05], [6.36, 5.9, 2.26], [2.83, 8.68, 6.61], [4.54, 9.23, 3.57], [9.67, 7.51, 0.05], [10.58, 5.05, 4.65], [5.66, 1.29, 10.46], [5.69, 0.94, 4.79], [2.35, 6.16, 4.97], [4.97, 9.65, 1.04], [7.76, 4.36, 4.99], [2.42, 9.5, 1.3], [8.7, 5.26, 7.18], [1.4, 4.26, 6.94], [9.53, 10.26, 3.08], [8.21, 0.67, 10.63], [3.71, 3.07, 6.36], [3.45, 6.69, 2.4]], "Sn": [[10.21, 1.02, 4.6], [1.69, 2.55, 2.08], [7.0, 2.03, 3.68], [0.25, 6.09, 0.85], [7.11, 6.14, 6.0], [3.48, 10.29, 7.76]]}}, "density": {"method": "The volume that VASP's r²SCAN+rVV10 gave after the learned potential's quench.", "known_error": "It was 4% from the measured density (root mean square) in 45 oxide glasses and dense films.", "g_per_cm3": 6.24}, "thermal_conductivity": {"method": "Calculated by the harmonic theory of Allen and Feldman, in r²SCAN+rVV10 without spin, by our plane-wave PAW DFT code. That relaxed the cell's atoms again at its volume, to 0.003 eV/Å, and found its force constants by perturbation theory, at 500 eV and Γ. They were interpolated to 4×4×4 wavevectors, with the long-ranged forces of the Born charges. A mode's diffusivity sums its couplings to the others by the heat flux, and we gave that sum's delta function a Gaussian's standard deviation of 1.1 meV, which is four spacings of the lower half of the modes. The modes have Bose–Einstein statistics, and the structure is frozen at every temperature. Anharmonicity, the long free paths of sound waves, any electrons' heat and a film's interfaces are left out.", "known_error": "It usually reads low, and it failed its check on films. For about 55 bulk oxide glasses at room temperature, it gave a median 0.8 of the measured value, and 0.65 to 1.1 for eight in ten. About a quarter of those were measured as diffusivities, which we multiplied by our own heat capacities. For 19 oxide and nitride films the median was 0.8 too, but that range was 0.5 to 1.6, and it predicted the changes between one laboratory's films no better than assuming none. In–Zn and In–Ga–Zn oxides read 0.45 to 0.75, and no oxide of Hf or Zr could be checked. Other temperatures are nearly unchecked, and the cold values can be much lower still, as Si₃N₄'s was at 100 K.", "at_300_k_w_per_m_k": 0.779, "along_x_y_and_z_at_300_k_w_per_m_k": [0.82, 0.786, 0.732], "by_temperature_w_per_m_k": {"100 K": 0.441, "150 K": 0.579, "200 K": 0.672, "250 K": 0.735, "300 K": 0.779, "400 K": 0.833, "500 K": 0.862, "600 K": 0.88}}, "dielectric_response": {"method": "Perturbation theory in r²SCAN+rVV10 by our DFT code, on a shifted 2×2×2 mesh, with the ions' part from the harmonic modes at Γ. One soft mode can dominate that part in a cell.", "known_error": "These weren't themselves checked against measurements. In 356 oxide cells both constants were a median 2% above those of a method in VASP, whose static constant erred by about 25% against measured oxides. That one was 1.6 to 1.8 times too high for five of nine films with much La or Zr, and only 0.4 to 0.6 of the four highest measured constants, those of Nb₂O₅, SrTa₂O₆, LaLuO₃ and a bismuth borate.", "electronic_dielectric_constant": 4.1, "static_dielectric_constant": 13.1, "mean_born_charges_e": {"Ga": 2.91, "In": 3.27, "O": -2.07, "Sn": 4.06}}, "run_times": ["r²SCAN+rVV10 relaxation, perturbation theory with a field and Allen–Feldman sums in our DFT code (98 atoms): 594 s on 16 vCPUs (AMD EPYC)."]}